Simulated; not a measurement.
{"fragment": "H2O2", "formula": "H2O2", "covered_by": "PhEt*, 3 in the cell, or 1.7 a nm²", "abbreviations": {"PhEt": "ethylbenzene, C8H10"}, "face": "Mo(110)", "about": "Part of a network of reactions for the thermal atomic layer deposition of Mo on itself. The slab was cut from the crystal at rev-vdW-DF2's lattice (a = 3.149 Å), and is 6.7 Å thick, with its lowest 50% of atoms held. In rev-vdW-DF2's tests of this slab with Cl, CO and an adatom, a finer k-mesh than the energies' moved an energy of adsorption by up to 0.03 eV (1.5%), a wider cell (where the site was the same) by 0.02 eV (0.8%), and more held layers by 0.02 eV (0.9%), where the percentages are of those energies' mean size. ", "method": "Plane-wave PAW DFT in our DFT code. rev-vdW-DF2 made the structures and vibrations, from starts that learned potentials proposed, and r²SCAN+rVV10, optB88-vdW and RPBE are single points on those structures. optB88-vdW is close kin to rev-vdW-DF2, so their agreement shows little. RPBE has no dispersion, so it binds large fragments too weakly, to the slab and to each other. A star marks what is adsorbed. Energies are electronic, with no zero-point energy unless they say so. PET-MAD ran with D3 dispersion. The slab is Mo100, with its lowest 50 atoms held, in a cell of 1.75 nm² by 25 Å, with a dipole correction. Its k-mesh is 2×2 shifted for structures and 3×3 for energies, which are extrapolated from a Gaussian smearing of 0.2 eV. Each energy had a search for lower electronic states. rev-vdW-DF2's also tested for a magnet, and the other methods have spin only where it found one. In a bond or a structure the slab's atoms are marked (s) and the layer's (l), and z is from the slab's highest atom under the layer alone. Atoms count as bonded within 1.22 times the sum of their covalent radii plus 0.1 Å, and hollows of different stacking aren't told apart. The layer's copies are spectators, and whatever the equation names is added to them. Every structure has that same count, which stay whole on the slab but are arranged anew, and its energy is taken against the layer alone, as its own search arranged it, which needn't be the lowest way. What is added can squeeze the spectators into the rest of a small cell, which can cost more than on a wide face at this coverage. Only a metal atom that is added, bare or in a complex, may bond to spectators, and not if one of its ligands is their like. Any other bond to one counts as another species, and so as another step. Whether such a layer would form, or last at a process's temperature, isn't tested here.", "the_layer_alone_in_rev-vdW-DF2": {"copies_by_their_bonds": {"C to 1 Mo (×3); C to 2 Mo (×2); C to 3 Mo": 3}}, "known_errors": ["Against 9 binding energies of H, O and small molecules on Ru, Rh and Ir, derived from measurements, the mean absolute error was 0.33 eV (29% of the mean size) in rev-vdW-DF2, 0.49 (43%) in r²SCAN+rVV10, 0.33 (29%) in optB88-vdW and 0.29 (25%) in RPBE. In rev-vdW-DF2, all of them were too strong. RPBE's error is mostly that of NH₃ and two alkanes, which it binds too weakly or not at all. In rev-vdW-DF2, 7 differences between them of over 0.2 eV (0.61 on average) were 25% off, and 100% had the right sign. So rev-vdW-DF2 missed our pass mark (0.2 eV and 25%, with differences under 50% off and 85% right in sign). Trends between faces are barely tested. No measured case had a halogen, a precursor or a large ligand, or was on Mo or a compound.", "That check is of clean faces. Among spectators only two values were checked, water's binding among O on Ru and CO's barrier to burning among O on Rh (with 0.44 of a layer, against the measured 0.5), and the mean absolute error was 0.18 eV (20% of the mean size) in rev-vdW-DF2, 0.33 (37%) in r²SCAN+rVV10, 0.18 (21%) in optB88-vdW and 0.27 (30%) in RPBE. These are too few for a pass.", "A lower arrangement may exist. A fragment that is no step's reactant has seldom had such a start.", "Of 161 random states and tops on covered faces, a search twice as long from another seed found one lower by over 0.1 eV for 29 (18%), by 1.12 eV at most, and only a higher one for 25. It found one for 1 of the 2 that had none.", "In 14 random cases with no spin in the narrower cells, VASP's r²SCAN+rVV10 gave the saddles' heights over their two ends within 0.008 eV of this program's on average (1.0% of their mean size), and 0.04 eV at worst."], "search": "The learned potential PET-MAD relaxed 73 starts, and then 32 changes to the lowest. Some were set aside, as it broke up (37 starts). Another learned potential relaxed the lowest again. DFT relaxed 4 of the proposed structures.", "outcome": "No minimum was found in which it and the layer both stay whole, with no bond between them that would count as another species. In rev-vdW-DF2 the lowest of the starts that broke gave 2 OH*.", "run_times": ["a search for a fragment's layers with the learned potential PET-MAD (226 atoms): 3,383 s on 16 vCPUs (AMD EPYC).", "anneals by molecular dynamics, and relaxations with a learned potential, and not DFT (154 atoms): 136 s on one shared H100.", "relaxations with a learned potential, and not DFT, 2 runs (154 to 158 atoms): 2 to 3 s each on one shared H100.", "rev-vdW-DF2 relaxation of a slab in our DFT code, 8 runs (154 to 158 atoms): 256 to 1,513 s each on 16 vCPUs (AMD EPYC, Intel Xeon).", "a run of our DFT code that needed more memory (154 atoms): 186 s on 16 vCPUs (AMD EPYC).", "rev-vdW-DF2 single point on a slab in our DFT code, with a search for lower electronic states (154 atoms): 259 s on 32 vCPUs (AMD EPYC).", "a search for a fragment's poses with the learned potential PET-MAD (104 atoms): 360 s on 16 vCPUs (AMD EPYC).", "a search for a fragment's poses among spectators with the learned potential PET-MAD (158 atoms): 1,042 s on 16 vCPUs (AMD EPYC).", "rev-vdW-DF2 single point on a slab in our DFT code, with a search for lower electronic states, 2 runs (154 atoms): 61 to 548 s each on 16 vCPUs (AMD EPYC).", "r²SCAN+rVV10 single point on a slab in our DFT code, with a search for lower electronic states (154 atoms): 332 s on 16 vCPUs (AMD EPYC).", "optB88-vdW single point on a slab in our DFT code, with a search for lower electronic states (154 atoms): 117 s on 16 vCPUs (AMD EPYC).", "RPBE single point on a slab in our DFT code, with a search for lower electronic states (154 atoms): 88 s on 16 vCPUs (AMD EPYC)."]}